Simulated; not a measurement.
{"formula": "Zr6MnAu2", "space_group": "P-62m", "property": "optical response and colour of a metal", "method": {"name": "r²SCAN", "program": "dft", "known_error": "In our tests on 21 metals, its reflectance near 633 nm missed the measured one by 4 percentage points in the median, but by 19 to 28 in copper, TiN and AuAl₂, and in an earlier test by 38 in VN."}, "notes": ["The spectrum is that of independent particles, without local fields or spin–orbit coupling. The free electrons' damping isn't calculated, but taken as 0.1 eV. The transitions between bands are smeared by 0.1 eV, and their lifetimes, which would smooth peaks and dips, are left out.", "A reflectance is a flat surface's at normal incidence, and the colour is that of its mirror reflection in daylight. They and ε are means over polarisations. The film is free-standing and has that mean ε, and the sunlight is AM1.5G. The sphere is far smaller than the wavelength, and a value for a range is a mean over photon energy. The dip is the lowest clear local minimum from 390 to 750 nm, and its place is only rough.", "r²SCAN puts the filled d bands of Au too high, so any transitions from them begin too low, in a true metal by some tenths of an eV. These are the figures of the magnetic order that is given, and can change much with that order. The plasma energy and colour can be far off if the moments are false.", "The lowest plasmon is taken as the first energy at which ε₁ rises through zero with an ε₂ under 2, or under 5 if that zero is sharp. The strongest peak of energy loss can lie far higher. Over 8 eV ε₁ often grazes zero, so the plasmon can be many eV wide, and another zero could have counted. Its energy hasn't been tested against measurement.", "The remaining notes are on the crystal's structure and ground state.", "r²SCAN can give a metal moments that are too large, or that the real one lacks, and can choose the wrong order."], "caution": "The crystal's structure or ground state is in some doubt; see the notes after the results.", "structure": {"cell": {"a": 7.83, "c": 3.475}, "sites": [["Zr", "3f", 0.4, 0, 0], ["Zr", "3g", 0.7543, 0, 0.5], ["Mn", "1a", 0, 0, 0], ["Au", "2d", "1/3", "2/3", 0.5]], "relaxed_in": "r²SCAN", "starting_structure": "a calculated one from the Alexandria database"}, "values": {"unscreened_plasma_energy_of_free_electrons_eV": 2.99, "least_unscreened_plasma_energy_over_polarisations_eV": 2.21, "polarisation_of_plasmon_and_onset": "along c", "lowest_plasmon_eV": 15.0, "interband_onset_eV": null, "reflectance_percent": {"450 nm": 52, "550 nm": 51, "633 nm": 54, "650 nm": 55}, "permittivity_at_633_nm": {"ε1": -2.3, "ε2": 18}, "dip_in_reflectance": {"wavelength_nm": 500, "reflectance_percent": 47}, "interband_ε2": {"0.5 eV": 97, "0.75 eV": 74, "1 eV": 46, "1.25 eV": 33, "1.5 eV": 23, "2 eV": 17, "3 eV": 15, "5 eV": 8.0}, "plasmonic_quality_−ε1/ε2_at_633_nm": 0.13, "colour_CIELAB": {"L*": 77, "a*": 4, "b*": -1, "C*": 4}, "sunlight_absorbed_by_an_opaque_piece_percent": 39, "daylight_through_a_10_nm_film_percent": 27, "width_of_hyperbolic_range_eV": 0.0, "absorption_of_a_small_sphere_in_water_um2_per_um3": {"400 to 700 nm": 15, "700 to 1350 nm": 5.1}, "mean_interband_ε2_from_800_to_2500_nm": 52}, "ground_state": {"method": "r²SCAN", "program": "dft", "energy_above_hull_meV_per_atom": 92, "magnetic_order": "ferrimagnetic", "kind_of_order_is_decided_in_this_method": false}, "notes_on_the_results": {"notes": ["The free electrons' plasma energy is 2.99 eV (2.2 across c and 4.1 along c). The plasmon is given for light polarised along c, where the crystal conducts best. That polarisation's ε₁ first rises through zero at 2.42 eV, but with an ε₂ of 13 that is too damped to count as a plasmon. The lowest zero that is sharp, or has little loss, is the plasmon at 15.00 eV.", "For light polarised along c, the ε₂ of the transitions between bands is already over 1 at 0.3 eV, the lowest energy that is looked at, so no onset is given. A clear window, in which it stays under 1 just above the plasmon, is looked for only where the plasmon lies under 5 eV.", "At 633 nm, depending on the polarisation, it reflects 52% across c and 59% along c, a contrast of 6 points by the unrounded values.", "The absorption of a small sphere of it in water has no strong, clear peak between 0.5 and 5 eV, but rises to 61 μm² per μm³ by 5 eV. The sphere's plasmon needs ε₁ near −3.5 and a small ε₂.", "From 0.3 eV, the lowest energy that is looked at, to 0.66 eV, ε₁ is negative for one polarisation and positive for another, and that is the widest of several such stretches. But to count as hyperbolic it has to be larger in size than ε₂ in both, and no such range is 0.05 eV wide. Within that stretch it comes nearest at 0.44 eV, where ε is 16 + 114i across c and −107 + 126i along c.", "The remaining notes are on the crystal's structure and ground state.", "The magnetic order is undecided, since the lowest states are too close to rank with confidence."]}, "run_times": {"this_property": ["r²SCAN single point with independent-particle optics (9 atoms, 672 k-points, 155 bands, k·p interpolation between the k-points, spin-polarised): 5.0 min on 4 vCPUs (AMD EPYC)."]}}